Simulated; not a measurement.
{"series": "Crystals in Pnma with 4 Ir and 4+8 X in the primitive cell: Hall coefficients", "what_changes": "the element X, and at times its site or the structure's type", "about": "These values are gathered from the members' own records, and the series may have further members that aren't given here. A pair of members is compared in the methods that have both. The methods disagree on it if two put it in opposite orders, each by more than any stated margin, and it's otherwise too close to tell if one is within that margin. Signs are counted likewise. A percentage is null where the mean size is within the margin. Agreement between methods doesn't show that they're right.", "quantities": [{"quantity": "the mean weak-field Hall coefficient at 295 K, for equal mean free paths, in 1e-10 m³/C", "methods_and_checks": ["Plane-wave PAW DFT, on perfect crystals at zero pressure, some of which may really be disordered, or stable only at another pressure or temperature. The main method is r²SCAN. Every method takes the main one's 0 K lattice. The transport is semiclassical, and the scattering isn't calculated: all states are assumed to have equal paths. The mean is a third of the Hall tensor's trace, and is negative for electrons. Our Hall coefficients missed their lab check, which was fixed beforehand for equal paths. In 15 nonmagnetic compounds at room temperature, two of them silicides and none an aluminide, the main method's differed from the measured ones by a median 59%, with one sign wrong, and 5 of 14 elements' signs were wrong too. For equal times the compounds' differed by 57%, with no sign wrong. With the phonons' own scattering they differed by 39%, with no sign wrong, in the 14 that gave a value. Most of the measurements are of films or were read off figures, and three doubtful ones were left out. Other studies of three of our worst misses, which we looked for only afterwards, differ from those used by up to tenfold and lie nearer to ours, so these figures may overstate our errors up to twofold."], "members": [{"member": "Y3Ir (Pnma)", "note": "In HSE06 the program warned of a possible lower state, with a gap or unpaired spins, though true metals can get that warning too. None was searched for. For a field along at least one axis, the Hall coefficient's sign depends on the scattering. In r²SCAN its bands' parts of the mean Hall coefficient for equal paths nearly cancel, so unequal scattering could change even its sign. In r²SCAN with spin–orbit coupling the Hall tensor's terms change sharply with energy, which our row of energies may not resolve, so at 295 K it may be 10% off or more.", "r²SCAN": 0.461, "PBEsol": 1.16, "LAK": -0.772, "HSE06": -2.01, "r²SCAN with spin–orbit coupling": 0.738}, {"member": "IrIn3 (Pnma)", "note": "In HSE06 the program warned of a possible lower state, with a gap or unpaired spins, though true metals can get that warning too. None was searched for. In r²SCAN its bands' parts of the mean Hall coefficient for equal paths nearly cancel, so unequal scattering could change even its sign.", "r²SCAN": 2.03, "PBEsol": 1.97, "LAK": 2.01, "HSE06": 2.1, "r²SCAN with spin–orbit coupling": 2.46}, {"member": "Lu3Ir (Pnma)", "note": "In HSE06 the program warned of a possible lower state, with a gap or unpaired spins, though true metals can get that warning too. None was searched for. The mean Hall coefficient's sign depends on the scattering: r²SCAN's for equal paths is the opposite of that for equal times, and so may be wrong. In r²SCAN its bands' parts of the mean Hall coefficient for equal paths nearly cancel, so unequal scattering could change even its sign.", "r²SCAN": -1.97, "PBEsol": -1.33, "LAK": -2.71, "HSE06": -2.2, "r²SCAN with spin–orbit coupling": -1.14}], "agreement": {"margin": 0.05, "all methods": {"on_each_member's_sign": {"agree": 2, "disagree": 1}, "on_each_pair's_order": {"agree": 3, "disagree": 0}}, "PBEsol against r²SCAN": {"on_each_member's_sign": {"agree": 3, "disagree": 0}, "on_each_pair's_order": {"agree": 3, "disagree": 0}, "mean_difference": 0.426, "mean_absolute_difference_as_percent_of_the_mean_size": 31.4, "mean_absolute_difference_in_changes_between_members_as_percent_of_their_mean_size": 19.0}, "LAK against r²SCAN": {"on_each_member's_sign": {"agree": 2, "disagree": 1}, "on_each_pair's_order": {"agree": 3, "disagree": 0}, "mean_difference": -0.664, "mean_absolute_difference_as_percent_of_the_mean_size": 44.7, "mean_absolute_difference_in_changes_between_members_as_percent_of_their_mean_size": 30.3}, "HSE06 against r²SCAN": {"on_each_member's_sign": {"agree": 2, "disagree": 1}, "on_each_pair's_order": {"agree": 3, "disagree": 0}, "mean_difference": -0.877, "mean_absolute_difference_as_percent_of_the_mean_size": 62.1, "mean_absolute_difference_in_changes_between_members_as_percent_of_their_mean_size": 63.5}, "r²SCAN with spin–orbit coupling against r²SCAN": {"on_each_member's_sign": {"agree": 3, "disagree": 0}, "on_each_pair's_order": {"agree": 3, "disagree": 0}, "mean_difference": 0.512, "mean_absolute_difference_as_percent_of_the_mean_size": 34.5, "mean_absolute_difference_in_changes_between_members_as_percent_of_their_mean_size": 13.8}}}, {"quantity": "the mean weak-field Hall coefficient at 295 K, for equal relaxation times, in 1e-10 m³/C", "methods_and_checks": ["Plane-wave PAW DFT, on perfect crystals at zero pressure, some of which may really be disordered, or stable only at another pressure or temperature. The main method is r²SCAN. Every method takes the main one's 0 K lattice. The transport is semiclassical, and the scattering isn't calculated: all states are assumed to have equal times. The mean is a third of the Hall tensor's trace, and is negative for electrons. Our Hall coefficients missed their lab check, which was fixed beforehand for equal paths. In 15 nonmagnetic compounds at room temperature, two of them silicides and none an aluminide, the main method's differed from the measured ones by a median 59%, with one sign wrong, and 5 of 14 elements' signs were wrong too. For equal times the compounds' differed by 57%, with no sign wrong. With the phonons' own scattering they differed by 39%, with no sign wrong, in the 14 that gave a value. Most of the measurements are of films or were read off figures, and three doubtful ones were left out. Other studies of three of our worst misses, which we looked for only afterwards, differ from those used by up to tenfold and lie nearer to ours, so these figures may overstate our errors up to twofold."], "members": [{"member": "Y3Ir (Pnma)", "note": "In HSE06 the program warned of a possible lower state, with a gap or unpaired spins, though true metals can get that warning too. None was searched for. For a field along at least one axis, the Hall coefficient's sign depends on the scattering. In r²SCAN its bands' parts of the mean Hall coefficient for equal paths nearly cancel, so unequal scattering could change even its sign. In r²SCAN with spin–orbit coupling the Hall tensor's terms change sharply with energy, which our row of energies may not resolve, so at 295 K it may be 10% off or more.", "r²SCAN": 10.0, "PBEsol": 11.7, "LAK": 6.42, "HSE06": 8.15, "r²SCAN with spin–orbit coupling": -3.49}, {"member": "IrIn3 (Pnma)", "note": "In HSE06 the program warned of a possible lower state, with a gap or unpaired spins, though true metals can get that warning too. None was searched for. In r²SCAN its bands' parts of the mean Hall coefficient for equal paths nearly cancel, so unequal scattering could change even its sign.", "r²SCAN": 3.53, "PBEsol": 3.33, "LAK": 3.59, "HSE06": 3.8, "r²SCAN with spin–orbit coupling": 5.03}, {"member": "Lu3Ir (Pnma)", "note": "In HSE06 the program warned of a possible lower state, with a gap or unpaired spins, though true metals can get that warning too. None was searched for. The mean Hall coefficient's sign depends on the scattering: r²SCAN's for equal paths is the opposite of that for equal times, and so may be wrong. In r²SCAN its bands' parts of the mean Hall coefficient for equal paths nearly cancel, so unequal scattering could change even its sign.", "r²SCAN": 2.12, "PBEsol": 3.13, "LAK": 2.08, "HSE06": 2.1, "r²SCAN with spin–orbit coupling": 5.61}], "agreement": {"margin": 0.05, "all methods": {"on_each_member's_sign": {"agree": 2, "disagree": 1}, "on_each_pair's_order": {"agree": 0, "disagree": 3}}, "PBEsol against r²SCAN": {"on_each_member's_sign": {"agree": 3, "disagree": 0}, "on_each_pair's_order": {"agree": 3, "disagree": 0}, "mean_difference": 0.837, "mean_absolute_difference_as_percent_of_the_mean_size": 18.6, "mean_absolute_difference_in_changes_between_members_as_percent_of_their_mean_size": 24.1}, "LAK against r²SCAN": {"on_each_member's_sign": {"agree": 3, "disagree": 0}, "on_each_pair's_order": {"agree": 3, "disagree": 0}, "mean_difference": -1.19, "mean_absolute_difference_as_percent_of_the_mean_size": 23.5, "mean_absolute_difference_in_changes_between_members_as_percent_of_their_mean_size": 46.2}, "HSE06 against r²SCAN": {"on_each_member's_sign": {"agree": 3, "disagree": 0}, "on_each_pair's_order": {"agree": 3, "disagree": 0}, "mean_difference": -0.533, "mean_absolute_difference_as_percent_of_the_mean_size": 13.7, "mean_absolute_difference_in_changes_between_members_as_percent_of_their_mean_size": 26.9}, "r²SCAN with spin–orbit coupling against r²SCAN": {"on_each_member's_sign": {"agree": 2, "disagree": 1}, "on_each_pair's_order": {"agree": 0, "disagree": 3}, "mean_difference": -2.83, "mean_absolute_difference_as_percent_of_the_mean_size": 118.1, "mean_absolute_difference_in_changes_between_members_as_percent_of_their_mean_size": 215.5}}}, {"quantity": "the transverse magnetoresistance at 295 K, in 10 T and for a path of 10 nm, in %", "methods_and_checks": ["Plane-wave PAW DFT, on perfect crystals at zero pressure, some of which may really be disordered, or stable only at another pressure or temperature. The main method is r²SCAN. Every method takes the main one's 0 K lattice. The transport is semiclassical, and the scattering isn't calculated: all states are assumed to have equal paths. It's a mean over three axes at right angles, and has no lab check."], "members": [{"member": "Y3Ir (Pnma)", "note": "In HSE06 the program warned of a possible lower state, with a gap or unpaired spins, though true metals can get that warning too. None was searched for.", "r²SCAN": 4.8, "PBEsol": 4.7, "LAK": 4.7, "HSE06": 4.8, "r²SCAN with spin–orbit coupling": 4.9}, {"member": "IrIn3 (Pnma)", "note": "In HSE06 the program warned of a possible lower state, with a gap or unpaired spins, though true metals can get that warning too. None was searched for.", "r²SCAN": 3.3, "PBEsol": 3.5, "LAK": 3.1, "HSE06": 3.2, "r²SCAN with spin–orbit coupling": 3.9}, {"member": "Lu3Ir (Pnma)", "note": "In HSE06 the program warned of a possible lower state, with a gap or unpaired spins, though true metals can get that warning too. None was searched for.", "r²SCAN": 4.5, "PBEsol": 4.7, "LAK": 4.2, "HSE06": 4.3, "r²SCAN with spin–orbit coupling": 3.9}], "agreement": {"margin": 0.01, "all methods": {"on_each_member's_sign": {"agree": 3, "disagree": 0}, "on_each_pair's_order": {"agree": 1, "disagree": 0, "too_close_to_tell": 2}}, "PBEsol against r²SCAN": {"on_each_member's_sign": {"agree": 3, "disagree": 0}, "on_each_pair's_order": {"agree": 2, "disagree": 0, "too_close_to_tell": 1}, "mean_difference": 0.1, "mean_absolute_difference_as_percent_of_the_mean_size": 4.0, "mean_absolute_difference_in_changes_between_members_as_percent_of_their_mean_size": 20.0}, "LAK against r²SCAN": {"on_each_member's_sign": {"agree": 3, "disagree": 0}, "on_each_pair's_order": {"agree": 3, "disagree": 0}, "mean_difference": -0.2, "mean_absolute_difference_as_percent_of_the_mean_size": 4.8, "mean_absolute_difference_in_changes_between_members_as_percent_of_their_mean_size": 13.3}, "HSE06 against r²SCAN": {"on_each_member's_sign": {"agree": 3, "disagree": 0}, "on_each_pair's_order": {"agree": 3, "disagree": 0}, "mean_difference": -0.1, "mean_absolute_difference_as_percent_of_the_mean_size": 2.4, "mean_absolute_difference_in_changes_between_members_as_percent_of_their_mean_size": 13.3}, "r²SCAN with spin–orbit coupling against r²SCAN": {"on_each_member's_sign": {"agree": 3, "disagree": 0}, "on_each_pair's_order": {"agree": 2, "disagree": 0, "too_close_to_tell": 1}, "mean_difference": 0.0333, "mean_absolute_difference_as_percent_of_the_mean_size": 10.3, "mean_absolute_difference_in_changes_between_members_as_percent_of_their_mean_size": 80.0}}}]}